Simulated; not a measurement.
{"formula": "PrZn", "space_group": "Pm-3m", "property": "plasma frequency and Fermi velocity", "method": {"name": "r²SCAN", "program": "Our DFT code and BoltzTraP2 26.3.1", "known_error": "In our tests on 28 metals, its plasma frequencies missed the measured ones by 13% in the median and were mostly too high, most of all in the magnets Fe and FeSn, at 1.7 and 2.6 times the measured."}, "notes": ["BoltzTraP2 interpolated the bands from 146 irreducible k-points. The sums over the Fermi surface are at 300 K, without spin–orbit coupling. The plasma frequency is Drude's, unscreened. All electrons are taken to have one mean free path λ, which isn't calculated. Correlations that make electrons heavier are left out.", "The remaining notes are on the crystal's structure and ground state.", "Pr is calculated as trivalent, with its 4f electrons held in the core, so their moment and levels are left out. Its PAW file is pslibrary's, regenerated with an added f projector that was set by agreement with VASP."], "structure": {"cell": {"a": 3.701}, "sites": [["Pr", "1a", 0, 0, 0], ["Zn", "1b", 0.5, 0.5, 0.5]], "relaxed_in": "r²SCAN", "starting_structure": "a measured one from the Crystallography Open Database"}, "values": {"plasma_frequency_eV": 4.43, "rms_fermi_velocity_1e5_m_per_s": 4.26, "resistivity_times_mean_free_path_1e-16_ohm_m2": 12.8}, "ground_state": {"method": "r²SCAN", "program": "our DFT code", "energy_above_hull_meV_per_atom": 0, "magnetic_order_without_4f_moments": "none"}, "notes_on_the_results": {"notes": ["On their own k-mesh, these sums have 1.05 states per eV and atom at the Fermi level."]}, "run_times": {"this_property": ["Our DFT code, r²SCAN single point with band energies, 3 runs (2 atoms, 864 k-points): from 4 s (bands at 70 k-points) to 8 s (bands at 320 k-points) on 4 vCPUs (AMD EPYC), summing to 18 s.", "BoltzTraP2, band interpolation and Boltzmann transport, 2 runs (2 atoms, 3 bands): 7 s (146 irreducible k-points) and 10 s (70 irreducible k-points) on 4 vCPUs (Intel Xeon).", "Together these used 2.3 vCPU-minutes."]}}